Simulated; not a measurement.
{"formula": "Ti8PdCu3", "space_group": "P4/mmm", "property": "orbital make-up of the electronic states", "method": {"name": "r²SCAN, with Löwdin's projections of the states", "program": "our DFT code", "known_error": "In our tests on 61 crystals, our DFT code and VASP agreed within 0.05 eV on a centre and 1 point on a share nine times in ten, but another choice of orbitals often changes a share by 10 to 60% of itself, and typically moves a centre by 0.1 eV, or by 0.3 for an early metal's d and 0.7 for a metal's p."}, "notes": ["Our DFT code projects the states on free atoms' orbitals, made orthogonal by Löwdin's method, and our own script averages over energy, so counts and shares are approximate.", "A shell's centre is the mean energy of the middle 80% of its filled states, over all its element's atoms, and its marks are the means around their 10% and 90% points. Its count includes its share of the bonds, so a formally empty shell has one too.", "Energies are from the Fermi level, and states are counted down to −12 eV, or −17 for Ti 3d. A shell may have gaps between its marks, so its centre is a mean and needn't be a level. Weight in a distant band can pull a mark far out, and the centre too.", "Densities of states are of both spins, and are converged to about 5%, except beside narrow peaks and in dips. Those at the Fermi level are averaged over about 0.1 eV, so beside a steep edge they take in its tail.", "The rest of the states lies in shells that aren't named, such as most elements' outer s, or in no orbital, as between the atoms. Most metals' empty p shells aren't projected on, so their neighbours' counts and shares take in part of that weight."], "structure": {"cell": {"a": 2.927, "c": 21.574}, "sites": [["Ti", "2g", 0, 0, 0.1733], ["Ti", "2g", 0, 0, 0.3327], ["Ti", "2h", 0.5, 0.5, 0.0858], ["Ti", "2h", 0.5, 0.5, 0.4205], ["Pd", "1a", 0, 0, 0], ["Cu", "1b", 0, 0, 0.5], ["Cu", "2h", 0.5, 0.5, 0.2526]], "relaxed_in": "r²SCAN", "starting_structure": "a calculated one, made by putting other elements into a structure from the Materials Project or the Crystallography Open Database and relaxing it with the learned potential PET-OMat"}, "values": {"filled_shells": {"Ti 3d": {"electrons_per_atom": 2.9, "centre_eV": -1.43, "lower_mark_eV": -3.8, "upper_mark_eV": -0.5}, "Pd 4d": {"electrons_per_atom": 9.3, "centre_eV": -3.72, "lower_mark_eV": -4.8, "upper_mark_eV": -2.1}, "Cu 3d": {"electrons_per_atom": 9.7, "centre_eV": -3.55, "lower_mark_eV": -4.1, "upper_mark_eV": -2.5}}, "states_at_the_fermi_level_per_eV_per_atom": 0.42, "mean_states_per_eV_per_atom_in_ranges_from_the_fermi_level": {"−1.5 to 0 eV": 1.1, "−0.3 to 0 eV": 0.57, "0 to 0.3 eV": 0.55, "0 to 1.5 eV": 1.3}, "shares_at_the_fermi_level_percent": {"Ti 3d": 60, "Pd 4d": 3, "Cu 3d": 3, "the rest": 33}, "states_at_the_fermi_level_per_eV_per_atom_of_its_element": {"Ti 3d": 0.38, "Pd 4d": 0.18, "Cu 3d": 0.053}}, "ground_state": {"method": "r²SCAN", "program": "our DFT code", "energy_above_hull_meV_per_atom": 4, "magnetic_order": "none"}, "notes_on_the_results": {"notes": ["Within 1.5 eV of the Fermi level the density of states, per eV and atom and averaged over about 0.1 eV, is highest (2.28) at +1.30 eV. Within 1.5 eV of the Fermi level it is lowest (0.42) at the Fermi level."]}, "run_times": {"this_property": ["Our DFT code, r²SCAN single point with density of states (12 atoms, 432 k-points, 1,452-point k-mesh for the density of states): 26 s on 16 vCPUs (AMD EPYC)."]}}